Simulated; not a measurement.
{"formula": "Ba2InAsSe5", "space_group": "Cmc2_1", "property": "orbital make-up of the electronic states", "method": {"name": "r²SCAN+rVV10, with Löwdin's projections of the states", "program": "our DFT code", "known_error": "In our tests on 61 crystals, our DFT code and VASP agreed within 0.05 eV on a centre and 1 point on a share nine times in ten, but another choice of orbitals often changes a share by 10 to 60% of itself, and typically moves a centre by 0.1 eV, or by 0.3 for an early metal's d and 0.7 for a metal's p."}, "notes": ["Our DFT code projects the states on free atoms' orbitals, made orthogonal by Löwdin's method, and our own script averages over energy, so counts and shares are approximate.", "A shell's centre is the mean energy of the middle 80% of its filled states, over all its element's atoms, and its marks are the means around their 10% and 90% points. Its count includes its share of the bonds, so a formally empty shell has one too.", "Energies are from the valence-band top, and states are counted down to −17 eV. A shell may have gaps between its marks, so its centre is a mean and needn't be a level. Weight in a distant band can pull a mark far out, and the centre too.", "The shares of the highest filled and the lowest empty state are means over any states that are degenerate with them. Those within 0.3 eV can differ, since a flatter band nearby can outweigh that state.", "The rest of the states lies in shells that aren't named, such as most elements' outer s, or in no orbital, as between the atoms. Most metals' empty p shells aren't projected on, so their neighbours' counts and shares take in part of that weight.", "The empty d shell of Ba is projected on for the shares, and not for the counts.", "The d shell of Ba is wide enough to take in part of the neighbours' states, so its weight in the filled states can be too high.", "These states are calculated without spin–orbit coupling, which would split Ba 5p, In 5p and Se 4p.", "The remaining notes are on the crystal's structure and ground state.", "The gap in r²SCAN+rVV10 is typically 20 to 30% too narrow, by our tests."], "structure": {"cell": {"a": 4.229, "b": 18.845, "c": 13.047}, "sites": [["Ba", "4a", 0, 0.1144, 0], ["Ba", "4a", 0, 0.1316, 0.3877], ["In", "4a", 0, 0.435, 0.2384], ["As", "4a", 0, 0.2229, 0.6702], ["Se", "4a", 0, 0.0443, 0.627], ["Se", "4a", 0, 0.2832, 0.0411], ["Se", "4a", 0, 0.3064, 0.3191], ["Se", "4a", 0, 0.3495, 0.6913], ["Se", "4a", 0, 0.4974, 0.9087]], "relaxed_in": "r²SCAN+rVV10", "starting_structure": "a calculated one from the Alexandria database"}, "values": {"filled_shells": {"Ba 5p": {"electrons_per_atom": 6.0, "centre_eV": -12.37, "lower_mark_eV": -13.1, "upper_mark_eV": -11.5}, "In 5s": {"electrons_per_atom": 1.0, "centre_eV": -5.9, "lower_mark_eV": -12.5, "upper_mark_eV": -3.7}, "In 5p": {"electrons_per_atom": 1.6, "centre_eV": null, "lower_mark_eV": null, "upper_mark_eV": -1.4}, "As 4s": {"electrons_per_atom": 1.9, "centre_eV": -9.9, "lower_mark_eV": -13.8, "upper_mark_eV": -2.1}, "As 4p": {"electrons_per_atom": 2.7, "centre_eV": null, "lower_mark_eV": null, "upper_mark_eV": -1.9}, "Se 4p": {"electrons_per_atom": 4.9, "centre_eV": -1.79, "lower_mark_eV": -4.3, "upper_mark_eV": -0.6}}, "shares_within_0.3_eV_of_the_valence_band_top_percent": {"Se 4p": 80, "As 4s": 9, "As 4p": 4, "Ba 5d": 4, "In 5p": 1, "the rest": 2}, "shares_within_0.3_eV_of_the_conduction_band_bottom_percent": {"As 4p": 49, "Se 4p": 29, "Ba 5d": 8, "In 5s": 1, "In 5p": 1, "the rest": 13}, "shares_of_the_highest_filled_state_percent": {"Se 4p": 79, "As 4s": 12, "As 4p": 4, "Ba 5d": 3, "In 5p": 1, "the rest": 2}, "shares_of_the_lowest_empty_state_percent": {"As 4p": 52, "Se 4p": 25, "Ba 5d": 10, "In 5p": 1, "the rest": 12}}, "ground_state": {"method": "r²SCAN+rVV10", "program": "our DFT code", "energy_above_hull_meV_per_atom": 36, "magnetic_order": "none"}, "notes_on_the_results": {"notes": ["Part of In 5p lies far down, among the s bands, which pull its lower mark down to −12.8 eV, and can pull its centre too, which comes out at −5.30 eV, so neither is given as a value.", "Part of As 4p lies far down, among the s bands, which pull its lower mark down to −9.8 eV, and can pull its centre too, which comes out at −3.87 eV, so neither is given as a value.", "The highest energy at which Ba 5p holds most of the states is −12.12 eV, with no empty range between that and the next filled states."]}, "run_times": {"this_property": ["Our DFT code, r²SCAN+rVV10 single point with density of states, 2 runs (18 atoms, 108 k-points, 980-point k-mesh for the density of states): 3.2 to 3.3 min each on 16 vCPUs (AMD EPYC).", "Of these, the runs added for the analysis of the shells (methods run: r²SCAN+rVV10) used 51 vCPU-minutes.", "Of these, the runs added for the analysis of the band edges (methods run: r²SCAN+rVV10) used 53 vCPU-minutes.", "A calculation may also rest on runs that weren't added for it."]}}